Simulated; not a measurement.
{"formula": "Zr3PdPt2InAl2", "space_group": "Amm2", "property": "orbital make-up of the electronic states", "method": {"name": "r²SCAN, with Löwdin's projections of the states", "program": "our DFT code", "known_error": "In our tests on 61 crystals, our DFT code and VASP agreed within 0.05 eV on a centre and 1 point on a share nine times in ten, but another choice of orbitals often changes a share by 10 to 60% of itself, and typically moves a centre by 0.1 eV, or by 0.3 for an early metal's d and 0.7 for a metal's p."}, "notes": ["Our DFT code projects the states on free atoms' orbitals, made orthogonal by Löwdin's method, and our own script averages over energy, so counts and shares are approximate.", "A shell's centre is the mean energy of the middle 80% of its filled states, over all its element's atoms, and its marks are the means around their 10% and 90% points. Its count includes its share of the bonds, so a formally empty shell has one too.", "Energies are from the Fermi level, and states are counted down to −12 eV, or −17 for Zr 4d, In 5s, In 5p and Al 3p. A shell may have gaps between its marks, so its centre is a mean and needn't be a level. Weight in a distant band can pull a mark far out, and the centre too.", "Densities of states are of both spins, and are converged to about 5%, except beside narrow peaks and in dips. Those at the Fermi level are averaged over about 0.1 eV, so beside a steep edge they take in its tail.", "The rest of the states lies in shells that aren't named, such as most elements' outer s, or in no orbital, as between the atoms. Most metals' empty p shells aren't projected on, so their neighbours' counts and shares take in part of that weight.", "These states are calculated without spin–orbit coupling, which would split In 5p and Pt 5d."], "values": {"filled_shells": {"Zr 4d": {"electrons_per_atom": 2.9, "centre_eV": -2.74, "lower_mark_eV": -5.8, "upper_mark_eV": -0.5}, "Pd 4d": {"electrons_per_atom": 9.2, "centre_eV": -4.31, "lower_mark_eV": -5.6, "upper_mark_eV": -2.9}, "Pt 5d": {"electrons_per_atom": 8.8, "centre_eV": -4.28, "lower_mark_eV": -5.3, "upper_mark_eV": -2.8}, "In 5s": {"electrons_per_atom": 1.1, "centre_eV": -6.52, "lower_mark_eV": -8.7, "upper_mark_eV": -2.3}, "In 5p": {"electrons_per_atom": 2.4, "centre_eV": -3.1, "lower_mark_eV": -6.6, "upper_mark_eV": -0.7}, "Al 3p": {"electrons_per_atom": 2.4, "centre_eV": -3.21, "lower_mark_eV": -6.4, "upper_mark_eV": -0.7}}, "states_at_the_fermi_level_per_eV_per_atom": 0.26, "mean_states_per_eV_per_atom_in_ranges_from_the_fermi_level": {"−1.5 to 0 eV": 0.55, "−0.3 to 0 eV": 0.32, "0 to 0.3 eV": 0.34, "0 to 1.5 eV": 0.69}, "shares_at_the_fermi_level_percent": {"Zr 4d": 56, "Pt 5d": 12, "Al 3p": 10, "In 5p": 5, "Pd 4d": 3, "In 5s": 1, "the rest": 14}, "states_at_the_fermi_level_per_eV_per_atom_of_its_element": {"Zr 4d": 0.43, "Pd 4d": 0.066, "Pt 5d": 0.14, "In 5s": 0.016, "In 5p": 0.12, "Al 3p": 0.11}}, "structure": {"cell": {"a": 3.624, "b": 12.451, "c": 7.305}, "sites": [["Zr", "2a", 0, 0, 0], ["Zr", "4d", 0, 0.2051, 0.3993], ["Pd", "2a", 0, 0, 0.6172], ["Pt", "4e", 0.5, 0.1713, 0.0903], ["In", "2b", 0.5, 0, 0.341], ["Al", "4e", 0.5, 0.1292, 0.7293]], "relaxed_in": "r²SCAN", "starting_structure": "a calculated one from the Open Quantum Materials Database"}, "ground_state": {"method": "r²SCAN", "program": "our DFT code", "energy_above_hull_meV_per_atom": 10, "magnetic_order": "none"}, "notes_on_the_results": {"notes": ["Within 1.5 eV of the Fermi level the density of states, per eV and atom and averaged over about 0.1 eV, is highest (1.09) at +0.80 eV. Within 1.5 eV of the Fermi level it is lowest (0.26) at the Fermi level."]}, "run_times": {"this_property": ["Our DFT code, r²SCAN single point with density of states (9 atoms, 360 k-points, 2,178-point k-mesh for the density of states): 38 s on 16 vCPUs (AMD EPYC)."]}}